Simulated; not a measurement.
{"formula": "FeCu2", "space_group": "I4/mmm", "property": "orbital make-up of the electronic states", "method": {"name": "r²SCAN, with Löwdin's projections of the states", "program": "our DFT code", "known_error": "In our tests on 61 crystals, our DFT code and VASP agreed within 0.05 eV on a centre and 1 point on a share nine times in ten, but another choice of orbitals often changes a share by 10 to 60% of itself, and typically moves a centre by 0.1 eV, or by 0.3 for an early metal's d and 0.7 for a metal's p."}, "notes": ["Our DFT code projects the states on free atoms' orbitals, made orthogonal by Löwdin's method, and our own script averages over energy, so counts and shares are approximate.", "A shell's centre is the mean energy of the middle 80% of its filled states, over all its element's atoms, and its marks are the means around their 10% and 90% points. Its count includes its share of the bonds, so a formally empty shell has one too.", "Energies are from the Fermi level, and states are counted down to −12 eV. A shell may have gaps between its marks, so its centre is a mean and needn't be a level. Weight in a distant band can pull a mark far out, and the centre too.", "Densities of states are of both spins, and are converged to about 5%, except beside narrow peaks and in dips. Those at the Fermi level are averaged over about 0.1 eV, so beside a steep edge they take in its tail.", "The rest of the states lies in shells that aren't named, such as most elements' outer s, or in no orbital, as between the atoms. Most metals' empty p shells aren't projected on, so their neighbours' counts and shares take in part of that weight.", "The remaining notes are on the crystal's structure and ground state.", "r²SCAN puts the magnetic metals Cr, Fe and Co too low in energy beside many of their compounds, so one that has been made can seem unstable, most of all where that element is among its competing phases.", "r²SCAN can give a metal moments that are too large, or that the real one lacks, and can choose the wrong order."], "structure": {"cell": {"a": 2.517, "c": 11.052}, "sites": [["Fe", "2a", 0, 0, 0], ["Cu", "4e", 0, 0, 0.3317]], "relaxed_in": "r²SCAN", "starting_structure": "a calculated one from the Alexandria database"}, "values": {"filled_shells": {"Fe 3d": {"electrons_per_atom": 6.7, "centre_eV": -2.86, "lower_mark_eV": -5.0, "upper_mark_eV": -0.7}, "Cu 3d": {"electrons_per_atom": 9.8, "centre_eV": -3.17, "lower_mark_eV": -4.7, "upper_mark_eV": -1.9}}, "states_at_the_fermi_level_per_eV_per_atom": 0.49, "mean_states_per_eV_per_atom_in_ranges_from_the_fermi_level": {"−1.5 to 0 eV": 0.66, "−0.3 to 0 eV": 0.56, "0 to 0.3 eV": 0.49, "0 to 1.5 eV": 0.49}, "shares_at_the_fermi_level_percent": {"Fe 3d": 51, "Cu 3d": 18, "the rest": 31}, "states_at_the_fermi_level_per_eV_per_atom_of_its_element": {"Fe 3d": 0.75, "Cu 3d": 0.13}}, "ground_state": {"method": "r²SCAN", "program": "our DFT code", "energy_above_hull_meV_per_atom": 100, "magnetic_order": "ferromagnetic"}, "notes_on_the_results": {"notes": ["Within 1.5 eV of the Fermi level the density of states, per eV and atom and averaged over about 0.1 eV, is highest (0.86) at −1.00 eV. Within 1.5 eV of the Fermi level it is lowest (0.36) at +1.10 eV."]}, "run_times": {"this_property": ["Our DFT code, r²SCAN single point with density of states (3 atoms, 14×14×14 k-mesh, 27×27×27 k-mesh for the density of states, spin-polarised): 15 s on 16 vCPUs (AMD EPYC)."]}}